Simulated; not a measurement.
{"formula": "Sc4Ag3Zn2", "space_group": "C2/m", "property": "magnetic ordering temperature, exchange couplings and magnons", "method": {"name": "r²SCAN linear response, with a classical Monte Carlo", "program": "The DFT code and UppASD 6.0.2"}, "notes": ["The spins are turned slightly, with all the electrons free to relax, and the energy is mapped on E = −Σ J e·e over pairs of unit vectors, so a positive J favours parallel spins.", "The Curie–Weiss temperature is much rougher than an ordering temperature, and can have the wrong sign where couplings compete.", "A coupling's neighbours are the number of such pairs that an atom of its first site has, on average.", "An element's sites are numbered as they come in the structure."], "caution": "Some of these results are doubtful; see the notes after them.", "structure": {"cell": {"a": 8.238, "b": 4.766, "c": 8.679, "beta": 89.79}, "sites": [["Sc", "4i", -0.001, 0, 0.3266], ["Sc", "4i", 0.333, 0, 0.1089], ["Ag", "2a", 0, 0, 0], ["Ag", "4i", 0.3332, 0, 0.4503], ["Zn", "4i", 0.3344, 0, 0.7681]], "relaxed_in": "r²SCAN", "starting_structure": "a calculated one from the Alexandria database"}, "values": {"curie_temperature_K": null, "mean_field_temperature_K": 128, "curie_weiss_temperature_K": 128, "model_keeps_the_order": true, "magnon_bandwidth_meV": 348, "mean_spins_with_what_they_induce_μB": {"Sc1": 0.36}, "chief_couplings": [{"pair": "Sc1–Sc1", "distance_Å": 3.01, "neighbours": 1, "J_meV": 24.1}, {"pair": "Sc1–Sc1", "distance_Å": 4.76, "neighbours": 6, "J_meV": 0.3}, {"pair": "Sc1–Sc1", "distance_Å": 5.61, "neighbours": 2, "J_meV": 1.0}, {"pair": "Sc1–Sc1", "distance_Å": 5.64, "neighbours": 4, "J_meV": 1.0}, {"pair": "Sc1–Sc1", "distance_Å": 5.67, "neighbours": 1, "J_meV": 2.1}]}, "ground_state": {"method": "r²SCAN", "program": "dft", "energy_above_hull_meV_per_atom": 92, "magnetic_order": "ferromagnetic", "kind_of_order_is_decided_in_this_method": false}, "notes_on_the_results": {"notes": ["No d or f shell in it has a moment of over 0.25 μB, so the model takes the atoms with the largest moments for its spins. Such moments needn't act as rigid spins, so its temperatures may be far off.", "In this calculation it is a metal.", "All of one atom's couplings add up to: Sc1 +33.0 meV. The model fades them out between 12 and 24 Å, and each sum is of the faded ones, though the chief couplings are given whole.", "In the model this order is stable against every small turn, so no spiral, canting or other order lies lower.", "In a classical Monte Carlo (UppASD) it orders at 39 K, against 128 K in mean field. In one direction the order has next to no stiffness, so the Monte Carlo's figure depends much on the shape of the sample that was simulated, and isn't given as a value.", "The magnons are from linear spin-wave theory without anisotropy, and the long waves' energy doesn't go as the square of their wavevector, so no stiffness is given for them. The higher magnons would be broadened by the electrons' spin flips. The model holds these small moments at a fixed size, so its magnons may be far off.", "The response is on a k-mesh of 605 points, with a smearing of 0.1 eV.", "A metal's distant couplings converge slowly. In our test on 142 metals of up to 16 atoms, by the force theorem, a k-mesh 1.5 times as fine, with the couplings faded out by 36 Å, changed the mean-field temperature by a median 1%. It changed those stiffnesses and magnon speeds that we would give as values by a median 3%, and one in ten by over 14%, and it reversed the order's stability against small turns in 9 of the metals.", "The remaining notes are on the crystal's structure and ground state.", "The crystal's structure is within 0.1 Å of space group P-3m1.", "The magnetic order is undecided, since the lowest states are too close to rank with confidence. DFT often gives a metal weak moments that the real one lacks, so this one's may not be real."]}, "run_times": {"this_property": ["r²SCAN single point (9 atoms, 96 k-points, spin-polarised, light settings): 8 s on 4 vCPUs (AMD EPYC).", "r²SCAN single point with exchange couplings (9 atoms, 605 k-points, spin-polarised): 5.0 min on 16 vCPUs (Intel Xeon).", "UppASD, classical Heisenberg Monte Carlo temperature scan with the model's ground state and spin waves (2 spins and 690 couplings per cell, supercells of some thousands of spins): 4.9 min on 2 vCPUs (AMD EPYC).", "Together these used 91 vCPU-minutes."]}}